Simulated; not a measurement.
{"material": "amorphous Be₂Ga₂O₅ on 4H-SiC", "family": "amorphous insulators on GaN and silicon carbide", "design": {"channel": "4H-SiC", "host": "Be", "guest": "Ga", "share": 0.5, "nitrogen": 0}, "what": "one cell of amorphous Be₂Ga₂O₅", "formula": "Be30Ga30O75", "method": "Quenched from the melt with the learned potential PET-MAD, which also gave the vibrations, and relaxed with its cell in r²SCAN (our DFT code). The gap with vibrations is from one snapshot, so its difference from the gap at rest is noisy. A gap is at Γ. It passes over one filled level for every 20 anions, and up to as many empty ones that are spread over fewer than ten atoms. The optical permittivity is from r²SCAN in VASP.", "check_against_measurements": {"summary": "Barriers for holes were compared with 18 photoemission values from three groups, mostly of simple oxides on GaN. A change of insulator within one group's values was 0.63 eV off, against 1.03 eV for predicting no change, but among the metal oxides alone it was hardly better than predicting no change. Barriers for electrons failed the same check (1.6 eV off, no better than no change), and oxynitrides, the interface's own dipole and the other properties are unchecked.", "properties": {"barrier for holes": {"bar": "missed, with an error in a change of 0.63 eV, where 0.5 was allowed and predicting no change gives 1.03", "least_change_taken_as_resolved": "0.65 eV"}}, "failed": {"barrier for electrons": "an error in a change of 1.63 eV, against a bar of 0.50 and 1.60 for predicting no change"}}, "known_limit": "Against 12 measured cases on GaN and SiC, ten of this method's conduction edges were within about 0.8 eV, as often high as low. MgO's was about 3 eV too low, and that of an oxide of Al and Ti 1.5 eV too high. So a change in the barrier for electrons between insulators was no better than predicting none.", "caveats": ["By our own rule, a cell is partly crystallised if its cations' strongest Bragg peak is over half a perfect crystal's. Glassy ones have 0.15 to 0.4 of it, and some lie between.", "The hybrid's gaps of these glasses can miss those of real films by about 2 eV either way. Silica's is 9.9 eV against a measured 8.9 (Afanas'ev and Stesmans, 2000), and MgO's barriers on GaN are 2.3 eV for holes and 0.1 for electrons, against a measured 1.2 and 2.8 (Supardan and colleagues, 2019)."], "quench_ps": 14.7, "partly_crystallised": false, "density_g_cm3": 3.806, "optical_permittivity_zz": 2.939, "gap_ev": {"r2scan": 3.437, "hse06": 4.608, "dielectric_dependent_pbe0": 6.268, "dielectric_dependent_pbe0_with_vibrations": 6.054}, "cations": {"Be": {"anions_around": 3.533, "median_bond_angstrom": 1.581}, "Ga": {"anions_around": 4.2, "median_bond_angstrom": 1.864}}, "largest_force_left_ev_angstrom": 0.043, "structure_from_learned_potential": {"lattice_angstrom": [[11.608, 0.0, 0.0], [0.0, 11.608, 0.0], [0.0, 0.0, 11.608]], "sites_fractional": [["Be", 0.2812, 0.1796, 0.6313], ["O", 0.7117, 0.6684, 0.3324], ["O", 0.6107, 0.2996, 0.1567], ["Be", 0.481, 0.5411, 0.8709], ["O", 0.7346, 0.3617, 0.7226], ["O", 0.9524, 0.7686, 0.4447], ["O", 0.1792, 0.2451, 0.5685], ["O", 0.9245, 0.366, 0.2943], ["Be", 0.366, 0.0102, 0.7745], ["Be", 0.3737, 0.3651, 0.0377], ["O", 0.9908, 0.6972, 0.7602], ["O", 0.853, 0.9753, 0.9188], ["O", 0.0645, 0.9319, 0.8116], ["O", 0.8424, 0.512, 0.8675], ["Be", 0.7157, 0.5797, 0.8884], ["O", 0.2706, 0.2995, 0.9896], ["O", 0.1997, 0.7147, 0.9124], ["Be", 0.2794, 0.6495, 0.3785], ["Ga", 0.9216, 0.044, 0.0645], ["O", 0.4308, 0.0128, 0.1266], ["O", 0.3923, 0.1569, 0.5372], ["O", 0.657, 0.0092, 0.1992], ["Be", 0.8327, 0.2826, 0.9811], ["Be", 0.3999, 0.3726, 0.7458], ["Ga", 0.0011, 0.3113, 0.1695], ["Be", 0.857, 0.4067, 0.7765], ["Be", 0.3381, 0.0646, 0.2031], ["Be", 0.9828, 0.6384, 0.2043], ["O", 0.4004, 0.6508, 0.4367], ["Ga", 0.7991, 0.8124, 0.9712], ["Be", 0.3057, 0.5515, 0.6987], ["O", 0.3835, 0.8846, 0.5325], ["Be", 0.0863, 0.2584, 0.4792], ["O", 0.1028, 0.1593, 0.8471], ["Ga", 0.8778, 0.2512, 0.3869], ["O", 0.4696, 0.4538, 0.0054], ["Ga", 0.839, 0.7371, 0.7216], ["O", 0.1701, 0.5117, 0.7158], ["O", 0.3458, 0.0126, 0.3249], ["Be", 0.7366, 0.907, 0.1648], ["Ga", 0.729, 0.2656, 0.595], ["O", 0.4826, 0.8345, 0.3075], ["Ga", 0.108, 0.052, 0.2022], ["Be", 0.9327, 0.9693, 0.7936], ["Ga", 0.4765, 0.0178, 0.5462], ["Ga", 0.1914, 0.4933, 0.2172], ["Ga", 0.3396, 0.8685, 0.3781], ["O", 0.873, 0.6034, 0.1394], ["O", 0.9113, 0.3633, 0.0535], ["O", 0.0636, 0.3956, 0.4776], ["O", 0.5886, 0.0158, 0.4323], ["Ga", 0.4288, 0.598, 0.0865], ["Be", 0.7358, 0.2742, 0.8269], ["O", 0.522, 0.3233, 0.7361], ["O", 0.7764, 0.6626, 0.5995], ["O", 0.6756, 0.1541, 0.8072], ["O", 0.269, 0.5244, 0.3465], ["Ga", 0.0632, 0.7887, 0.8735], ["O", 0.7208, 0.1095, 0.5786], ["O", 0.6078, 0.528, 0.8251], ["O", 0.0618, 0.5431, 0.9496], ["Be", 0.986, 0.848, 0.1102], ["Ga", 0.061, 0.8098, 0.3455], ["O", 0.9404, 0.0888, 0.7199], ["O", 0.2183, 0.7667, 0.3676], ["O", 0.6884, 0.5522, 0.034], ["O", 0.0509, 0.5466, 0.2694], ["Ga", 0.5495, 0.6984, 0.3575], ["O", 0.7546, 0.1675, 0.3386], ["Ga", 0.5197, 0.1698, 0.7711], ["Be", 0.9779, 0.1882, 0.801], ["Ga", 0.4576, 0.9903, 0.9757], ["O", 0.4441, 0.6629, 0.9413], ["Ga", 0.7156, 0.0614, 0.9251], ["Ga", 0.1809, 0.4054, 0.595], ["O", 0.7499, 0.7178, 0.8554], ["O", 0.7073, 0.322, 0.9466], ["Be", 0.3622, 0.4948, 0.4447], ["O", 0.952, 0.4429, 0.6886], ["O", 0.7062, 0.7914, 0.1012], ["O", 0.4866, 0.0281, 0.7035], ["O", 0.9556, 0.7813, 0.9906], ["O", 0.8626, 0.3113, 0.5306], ["O", 0.3168, 0.4846, 0.5716], ["O", 0.4062, 0.1214, 0.8833], ["O", 0.0327, 0.7594, 0.1997], ["Ga", 0.6962, 0.1657, 0.1911], ["O", 0.7908, 0.1506, 0.049], ["Be", 0.72, 0.0695, 0.4406], ["Be", 0.6477, 0.6254, 0.587], ["Be", 0.9878, 0.4684, 0.3664], ["Ga", 0.4723, 0.2456, 0.4342], ["O", 0.2534, 0.0616, 0.7178], ["Be", 0.178, 0.6024, 0.9858], ["O", 0.9869, 0.1535, 0.1675], ["O", 0.5788, 0.7241, 0.529], ["O", 0.072, 0.9703, 0.336], ["Be", 0.4876, 0.2758, 0.2066], ["Ga", 0.8385, 0.6642, 0.4481], ["O", 0.8513, 0.8941, 0.7074], ["Be", 0.9345, 0.4295, 0.5509], ["O", 0.1526, 0.3468, 0.1782], ["O", 0.8998, 0.522, 0.4538], ["O", 0.8611, 0.0055, 0.4539], ["Be", 0.1346, 0.0422, 0.7796], ["O", 0.8821, 0.2692, 0.8485], ["O", 0.0646, 0.9609, 0.0784], ["O", 0.383, 0.4926, 0.7932], ["Be", 0.2526, 0.2655, 0.1293], ["Ga", 0.254, 0.2123, 0.8632], ["O", 0.6097, 0.2976, 0.5018], ["O", 0.3761, 0.3251, 0.1636], ["Be", 0.6137, 0.4382, 0.7236], ["O", 0.5326, 0.6196, 0.2045], ["O", 0.0146, 0.1697, 0.4133], ["Ga", 0.5184, 0.9966, 0.2816], ["O", 0.3079, 0.2785, 0.7312], ["O", 0.2348, 0.1346, 0.1671], ["Ga", 0.6219, 0.4094, 0.0372], ["Ga", 0.9108, 0.5171, 0.0109], ["Ga", 0.3459, 0.7505, 0.8534], ["Be", 0.9799, 0.041, 0.405], ["Ga", 0.7093, 0.6435, 0.1658], ["O", 0.4589, 0.4068, 0.4175], ["Ga", 0.4284, 0.7356, 0.5752], ["O", 0.3466, 0.6931, 0.7016], ["Be", 0.5596, 0.4198, 0.5063], ["O", 0.4951, 0.1765, 0.2933], ["O", 0.3673, 0.9057, 0.8684], ["O", 0.5989, 0.5038, 0.5979], ["O", 0.6082, 0.9577, 0.9529], ["O", 0.2631, 0.57, 0.0913], ["Ga", 0.0322, 0.5444, 0.7825], ["O", 0.866, 0.924, 0.1524], ["Ga", 0.8474, 0.0191, 0.6099]]}, "structure_after_r2scan": {"lattice_angstrom": [[11.532, -0.025, 0.147], [-0.025, 11.663, -0.024], [0.147, -0.024, 11.556]], "sites_fractional": [["Be", 0.2799, 0.1811, 0.6321], ["O", 0.7104, 0.667, 0.3334], ["O", 0.6139, 0.3071, 0.1607], ["Be", 0.482, 0.5421, 0.8696], ["O", 0.7364, 0.3616, 0.7222], ["O", 0.9506, 0.765, 0.4416], ["O", 0.1758, 0.2462, 0.5731], ["O", 0.9246, 0.364, 0.2938], ["Be", 0.366, 0.0105, 0.7749], ["Be", 0.3752, 0.3661, 0.0388], ["O", 0.9922, 0.6976, 0.7584], ["O", 0.8525, 0.9766, 0.9194], ["O", 0.0644, 0.931, 0.8093], ["O", 0.8481, 0.5124, 0.8647], ["Be", 0.7181, 0.5811, 0.8862], ["O", 0.2725, 0.3001, 0.9911], ["O", 0.1977, 0.7169, 0.916], ["Be", 0.2794, 0.6493, 0.378], ["Ga", 0.9203, 0.0443, 0.0639], ["O", 0.43, 0.0082, 0.1261], ["O", 0.3917, 0.1573, 0.5366], ["O", 0.6573, 0.0112, 0.1965], ["Be", 0.8304, 0.2823, 0.9817], ["Be", 0.4003, 0.3716, 0.7468], ["Ga", 0.0005, 0.3107, 0.1656], ["Be", 0.8595, 0.404, 0.7743], ["Be", 0.3378, 0.0628, 0.204], ["Be", 0.9834, 0.639, 0.2034], ["O", 0.399, 0.6513, 0.4374], ["Ga", 0.7946, 0.8148, 0.9689], ["Be", 0.3049, 0.5499, 0.7005], ["O", 0.3804, 0.8846, 0.5334], ["Be", 0.0878, 0.2579, 0.4791], ["O", 0.1013, 0.1577, 0.8502], ["Ga", 0.8815, 0.247, 0.3862], ["O", 0.4705, 0.4562, 0.006], ["Ga", 0.8411, 0.7384, 0.7189], ["O", 0.1693, 0.5105, 0.7216], ["O", 0.3475, 0.0136, 0.3272], ["Be", 0.7375, 0.9082, 0.1679], ["Ga", 0.7279, 0.265, 0.5945], ["O", 0.4822, 0.8339, 0.308], ["Ga", 0.1069, 0.0513, 0.1984], ["Be", 0.9331, 0.969, 0.7927], ["Ga", 0.4741, 0.0178, 0.5454], ["Ga", 0.1912, 0.4926, 0.218], ["Ga", 0.3369, 0.8694, 0.379], ["O", 0.8718, 0.6035, 0.1438], ["O", 0.9077, 0.3635, 0.054], ["O", 0.0656, 0.3946, 0.4745], ["O", 0.5888, 0.015, 0.4306], ["Ga", 0.4284, 0.6001, 0.0862], ["Be", 0.7358, 0.274, 0.8264], ["O", 0.5234, 0.3227, 0.7369], ["O", 0.7744, 0.6634, 0.6002], ["O", 0.6757, 0.1546, 0.8084], ["O", 0.271, 0.5245, 0.3448], ["Ga", 0.0623, 0.7891, 0.8728], ["O", 0.7173, 0.1091, 0.5794], ["O", 0.6106, 0.5288, 0.8241], ["O", 0.0602, 0.5447, 0.9541], ["Be", 0.9845, 0.8489, 0.1088], ["Ga", 0.061, 0.8089, 0.3418], ["O", 0.9409, 0.0882, 0.7201], ["O", 0.218, 0.7654, 0.3655], ["O", 0.6936, 0.5539, 0.0321], ["O", 0.0498, 0.5478, 0.2693], ["Ga", 0.5487, 0.699, 0.3589], ["O", 0.7563, 0.1657, 0.3397], ["Ga", 0.5205, 0.1695, 0.7704], ["Be", 0.9784, 0.1876, 0.8004], ["Ga", 0.4572, 0.9881, 0.9738], ["O", 0.4447, 0.6639, 0.9399], ["Ga", 0.7154, 0.0636, 0.9269], ["Ga", 0.1763, 0.4069, 0.5976], ["O", 0.7501, 0.7172, 0.8544], ["O", 0.7058, 0.3227, 0.9465], ["Be", 0.362, 0.4936, 0.4436], ["O", 0.9559, 0.4409, 0.6856], ["O", 0.7053, 0.7937, 0.1039], ["O", 0.4872, 0.0289, 0.7019], ["O", 0.9509, 0.7827, 0.9901], ["O", 0.8663, 0.306, 0.5315], ["O", 0.315, 0.4841, 0.5714], ["O", 0.4051, 0.1196, 0.8842], ["O", 0.0343, 0.7593, 0.195], ["Ga", 0.6915, 0.1688, 0.196], ["O", 0.7895, 0.1524, 0.0492], ["Be", 0.7202, 0.0687, 0.4406], ["Be", 0.6454, 0.6265, 0.5889], ["Be", 0.9863, 0.4668, 0.3645], ["Ga", 0.4753, 0.2458, 0.434], ["O", 0.2543, 0.0613, 0.7181], ["Be", 0.1757, 0.6049, 0.9889], ["O", 0.9873, 0.1537, 0.1643], ["O", 0.5769, 0.724, 0.5311], ["O", 0.0736, 0.9686, 0.3334], ["Be", 0.4893, 0.2804, 0.2091], ["Ga", 0.8368, 0.6602, 0.4467], ["O", 0.8515, 0.8946, 0.7074], ["Be", 0.9356, 0.4262, 0.5496], ["O", 0.1525, 0.346, 0.1797], ["O", 0.8973, 0.5184, 0.4548], ["O", 0.8625, 0.0063, 0.455], ["Be", 0.1349, 0.0413, 0.7808], ["O", 0.8824, 0.2701, 0.8472], ["O", 0.0649, 0.9611, 0.0742], ["O", 0.3851, 0.4924, 0.7924], ["Be", 0.2535, 0.2648, 0.131], ["Ga", 0.2533, 0.2113, 0.8662], ["O", 0.6119, 0.299, 0.4998], ["O", 0.3772, 0.3243, 0.1643], ["Be", 0.6157, 0.4381, 0.7228], ["O", 0.5321, 0.6212, 0.203], ["O", 0.0199, 0.1682, 0.4106], ["Ga", 0.5182, 0.9945, 0.2804], ["O", 0.3086, 0.2774, 0.7333], ["O", 0.2365, 0.1342, 0.1679], ["Ga", 0.623, 0.4131, 0.0388], ["Ga", 0.9069, 0.5169, 0.0132], ["Ga", 0.3452, 0.7502, 0.8544], ["Be", 0.9832, 0.0403, 0.4052], ["Ga", 0.709, 0.6454, 0.1662], ["O", 0.4609, 0.4068, 0.4158], ["Ga", 0.4248, 0.7367, 0.5758], ["O", 0.3436, 0.6911, 0.7034], ["Be", 0.5615, 0.4205, 0.504], ["O", 0.5015, 0.1777, 0.2909], ["O", 0.3674, 0.9048, 0.8668], ["O", 0.6001, 0.5032, 0.5967], ["O", 0.609, 0.956, 0.949], ["O", 0.2624, 0.572, 0.0917], ["Ga", 0.0276, 0.5447, 0.7862], ["O", 0.8673, 0.9256, 0.1563], ["Ga", 0.8448, 0.0207, 0.6121]]}, "run_times": ["r²SCAN and HSE06 on the channel's crystal in our DFT code (8 atoms): 8 s on 16 vCPUs (Intel Xeon).", "melt, quench and vibrations of the glass with PET-MAD, 6 runs (135 atoms): 3,420 to 3,479 s each on 4 vCPUs (AMD EPYC).", "r²SCAN relaxation of the glass in our DFT code, 6 runs (135 atoms): 154 to 451 s each on 16 vCPUs (AMD EPYC).", "levels of the glass in our DFT code, once with HSE06 and twice with dielectric-dependent PBE0, 6 runs (135 atoms): 289 to 646 s each on 16 vCPUs (AMD EPYC, Intel Xeon).", "melt and quench of the insulator on the channel with PET-MAD, 10 runs (306 atoms): 882 to 3,652 s each on 16 vCPUs (AMD EPYC, Intel Xeon).", "r²SCAN relaxation of the stack in our DFT code, 10 runs (402 atoms): 173 to 358 s each on 16 vCPUs (AMD EPYC, Intel Xeon)."]}